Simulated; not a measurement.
{"formula": "Nb2PdS6", "space_group": "C2/m", "property": "Seebeck coefficient against doping and temperature", "of": {"carriers": "electrons"}, "method": {"name": "Boltzmann equation at a constant relaxation time, on r²SCAN's bands with spin–orbit coupling and without rVV10", "program": "The DFT code and BoltzTraP2 26.3.1", "known_error": "In our tests on six undoped semimetals at 300 K, it had the wrong sign in four, and missed the measured coefficients by 9 to 177 μV/K. In later tests with the DFT code on ScAs and WSi₂, whose bands overlap by over 1 eV, it had the right signs, and missed their small coefficients by up to 7 μV/K. Our only test on a doped crystal whose bands overlap by over 0.1 eV in r²SCAN was Cu₃SbSe₄, which is really a semiconductor, and there it missed measured coefficients by up to 340 μV/K. Our checks add no k-points between the lines that a note describes, so a value can occasionally be off by several times what they show, above all where many bands cross near an edge, as in a supercell."}, "notes": ["Each mass is that of one parabolic band with as many electrons and the same conductivity or Seebeck coefficient. Those are of the electrons alone, and count the undoped crystal's own among them.", "While one sign of carrier conducts, the coefficient depends on how the relaxation time changes with energy, and not on its length. The second set of values has scattering in proportion to the density of states, which in doped crystals missed measurements by more, nearly always falling short, and sometimes had the wrong sign. Among undoped semimetals it had the measured sign in CoSi, NbP, NbAs, TaAs and ScAs, but on r²SCAN's bands not in Fe₂VAl.", "Doping only moves the Fermi level in the static crystal's bands, which is crude at 10²¹ per cm³. Phonon drag and polarons are left out, and whether the crystal can be so doped or so heated isn't calculated."], "caution": "Some of these results are doubtful; see the notes after them.", "structure": {"cell": {"a": 11.886, "b": 3.28, "c": 9.978, "beta": 115.8}, "sites": [["Pd", "2a", 0, 0, 0], ["Nb", "4i", 0.3157, 0, 0.7076], ["S", "4i", 0.0114, 0, 0.2402], ["S", "4i", 0.2174, 0, 0.1263], ["S", "4i", 0.34, 0, 0.4596]], "relaxed_in": "r²SCAN+rVV10", "starting_structure": "a calculated one from the Materials Project"}, "values": {"net_doping_per_cm3": [1e+18, 1e+19, 1e+20, 1e+21], "seebeck_coefficient_microvolt_per_K": {"300 K": [-20, -20, -19, -7], "600 K": [-21, -21, -22, -19], "900 K": [-20, -21, -22, -27]}, "seebeck_coefficient_with_scattering_by_density_of_states_microvolt_per_K": {"300 K": [9, 8, 0, -15], "600 K": [27, 27, 21, -16], "900 K": [29, 29, 25, -4]}, "seebeck_coefficient_by_axis_microvolt_per_K": {"best conducting": {"300 K": [-22, -21, -20, -6], "600 K": [-22, -22, -23, -17], "900 K": [-20, -21, -22, -25]}, "second": {"300 K": [-4, -4, -3, -8], "600 K": [-6, -6, -6, -19], "900 K": [-12, -12, -13, -26]}, "third": {"300 K": [-52, -52, -53, -54], "600 K": [-103, -103, -105, -90], "900 K": [-121, -121, -124, -109]}}, "conductivity_over_relaxation_time_1e18_per_ohm_m_s": {"300 K": [53, 53, 55, 66], "600 K": [54, 54, 55, 66], "900 K": [55, 55, 56, 66]}, "conductivity_over_relaxation_time_by_axis_1e18_per_ohm_m_s": {"best conducting": {"300 K": [140, 140, 150, 180], "600 K": [140, 140, 140, 170], "900 K": [140, 150, 150, 170]}, "second": {"300 K": [19, 19, 19, 19], "600 K": [19, 19, 19, 21], "900 K": [19, 19, 19, 22]}, "third": {"300 K": [1.1, 1.1, 1.2, 3.0], "600 K": [1.3, 1.3, 1.5, 3.4], "900 K": [1.6, 1.6, 1.8, 3.7]}}, "undoped_seebeck_coefficient_microvolt_per_K": {"300 K": -20, "600 K": -21, "900 K": -20}, "undoped_seebeck_coefficient_with_scattering_by_density_of_states_microvolt_per_K": {"300 K": 9, "600 K": 28, "900 K": 29}, "undoped_seebeck_coefficient_by_axis_microvolt_per_K": {"best conducting": {"300 K": -22, "600 K": -22, "900 K": -20}, "second": {"300 K": -4, "600 K": -6, "900 K": -12}, "third": {"300 K": -51, "600 K": -103, "900 K": -121}}, "undoped_conductivity_over_relaxation_time_1e18_per_ohm_m_s": {"300 K": 53, "600 K": 54, "900 K": 55}, "undoped_conductivity_over_relaxation_time_by_axis_1e18_per_ohm_m_s": {"best conducting": {"300 K": 140, "600 K": 140, "900 K": 140}, "second": {"300 K": 19, "600 K": 19, "900 K": 19}, "third": {"300 K": 1.1, "600 K": 1.3, "900 K": 1.6}}, "undoped_carriers_of_each_sign_per_cm3": {"300 K": 3.9e+20, "600 K": 4.2e+20, "900 K": 4.8e+20}, "fermi_level_above_the_conduction_band_bottom_eV": {"300 K": [0.07, 0.07, 0.08, 0.19], "600 K": [0.06, 0.06, 0.07, 0.2], "900 K": [0.05, 0.05, 0.06, 0.19]}, "conductivity_mass_in_electron_masses": {"300 K": [0.47, 0.47, 0.48, 0.57], "600 K": [0.51, 0.51, 0.51, 0.6], "900 K": [0.56, 0.56, 0.56, 0.64]}, "seebeck_mass_in_electron_masses": {"300 K": [1.7, 1.7, 1.6, 0.94], "600 K": [1.4, 1.4, 1.4, 0.98], "900 K": [1.2, 1.2, 1.2, 0.96]}, "highest_power_factor_over_relaxation_time_1e10_W_per_m_K2_s": {"300 K": 2.1, "600 K": 2.9, "900 K": 4.8}, "doping_at_that_power_factor_per_cm3": {"300 K": 1e+17, "600 K": 3e+20, "900 K": 1e+21}, "seebeck_coefficient_at_that_power_factor_microvolt_per_K": {"300 K": -20, "600 K": -22, "900 K": -27}, "overlap_of_these_bands_eV": 0.3}, "ground_state": {"method": "r²SCAN+rVV10", "program": "dft", "energy_above_hull_meV_per_atom": 0, "magnetic_order": "none"}, "notes_on_the_results": {"notes": ["The undoped crystal's own electrons and holes change the coefficient by 10 μV/K or more up to 10²¹ per cm³ at 300 K, up to 10²¹ at 600 K and up to 10²¹ at 900 K, and the second set's often at heavier doping and lower temperature too. Those values hang on the overlap, and on giving electrons and holes the same relaxation time. r²SCAN can close a real gap. HSE06 gives these bands a gap of 0.01 eV.", "The bands have an overlap of 0.30 eV, against an overlap of 0.29 eV without spin–orbit coupling. A narrow gap or an overlap can change much with the method, and these results with it.", "Within 0.3 eV of their bottom, the conduction bands have minima at a point near k = (0.45, 0.48, 0.19) (2 valleys) and at a point near k = (0.57, 0, −0.19) (2 valleys, 0.09 eV higher). Here k is in the reciprocal axes of the conventional cell. Valleys with a barrier of under 15 meV between them count as one. Where two bands cross, the interpolation can make the crossing look like a valley.", "The sums count the calculated bands' states within 1.2 eV of the band edges, with BoltzTraP2's limit on the Fermi function's argument (fd._FD_XMAX) set to 60. For the second set, our script finds the mean squared velocity at each energy in bins of 0.005 meV, on up to eight randomly shifted k-meshes.", "BoltzTraP2 interpolated the bands from 1,501 k-points that symmetry leaves distinct, and misses further points near the edges by about 1 meV. The crystal's lattice planes lie up to 9.0 Å apart, so each k-point near a band edge was put on a line of 12 across the zone, at right angles to those planes. As a check, the sums were repeated with lines of half as many, and with a Fourier series that is smoother from one line to the next, and on a coarser mesh of the interpolated bands, each time with other random shifts. That changes the given tables of Seebeck coefficients and conductivities by 1% or less, with a coefficient's size taken as at least 86 μV/K and at most 500.", "If the real crystal has a gap, even HSE06 may leave it too narrow or closed, since the structure was relaxed without one, which can move the bonds that set it.", "The undoped values hang on the overlap, and the coefficient above all on the assumption that electrons and holes have the same relaxation time. At 300, 600 and 900 K the two sets disagree even in its sign, so the bands alone don't settle it.", "The values without an axis are for grains of all orientations side by side. In so low a symmetry the axes are the conductivity's principal ones, which are found anew at each doping and temperature. It can conduct under 5% as well along the third as it does at best, so the coefficient there is of little use, and a few carriers of the other sign can set it.", "The highest power factor is sought among the dopings of 10¹⁷ to 10²¹ per cm³ that give the coefficient the carriers' own sign, and leave the Fermi level within 0.5 eV of the overlap. At 300 and 900 K it is still rising at one of those limits. At 300, 600 and 900 K its coefficient is under 100 μV/K in size, so the carriers' own conduction of heat would leave a poor thermoelectric."]}, "run_times": {"this_property": ["r²SCAN single point (9 atoms, 54 k-points): 8 s on 4 vCPUs (AMD EPYC).", "r²SCAN single point (9 atoms, 525 k-points): 8 s on 16 vCPUs (AMD EPYC).", "r²SCAN single point with band energies, 3 runs (9 atoms, 288 k-points): from 7 s (bands at 68 k-points) to 22 s (bands at 1,215 k-points) on 16 vCPUs (AMD EPYC), summing to 41 s.", "r²SCAN single point with band energies (9 atoms, 288 k-points, bands at 30 k-points): 17 s on 4 vCPUs (AMD EPYC).", "r²SCAN+SOC single point with band energies, 4 runs (9 atoms, 400 k-points): from 24 s (bands at 54 k-points) to 45 s (bands at 244 k-points) on 16 vCPUs (AMD EPYC), summing to 2.3 min.", "r²SCAN+SOC single point with band energies, 4 runs (9 atoms, 400 k-points): from 32 s to 55 s (both of those: bands at 231 k-points) on 16 vCPUs (Intel Xeon), summing to 2.8 min.", "BoltzTraP2, band interpolation and Boltzmann transport, 2 runs (9 atoms, 7 bands, 1,501 irreducible k-points): 93 s to 1.7 min each on 16 vCPUs.", "BoltzTraP2, band interpolation and Boltzmann transport, 2 runs (9 atoms, 7 bands): 44 s (1,501 irreducible k-points) and 80 s (1,021 irreducible k-points) on 4 vCPUs (AMD EPYC).", "BoltzTraP2, band interpolation and search for valleys (9 atoms, 7 bands, 584 irreducible k-points): 24 s on 4 vCPUs (Intel Xeon).", "Together these used 2.6 vCPU-hours."]}}